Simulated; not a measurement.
{"material": "Ag(001) on WO₃(010) (monoclinic tungsten trioxide structure)", "family": "metal films on oxides and halides", "design": {"metal": "Ag(001)", "substrate": "WO3(010)"}, "interface": "Ag(001) on WO₃(010) (monoclinic tungsten trioxide structure)", "metal_structure": "fcc", "model": "A clean film on a clean face, at 0 K. It is strained to a common cell with at least six of its atoms to a layer, and never to a smaller one or a multiple of that, even where the two lattices match, so it usually meets the face at many different sites. The work of adhesion is the work to part them, or twice the metal's surface energy if that is less. The contact angle follows from it by the Young–Dupré equation.", "method": "r²SCAN+rVV10 with PAW at 450 eV, in the DFT code. The learned potential PET-MAD searched for the face's reconstruction and the film's placing, and DFT relaxed the lowest that it found, with the ceramic's lower half held and the film's outer layers rigid. There is no dipole correction. Each material's crystal and surface energy, and an insulator's band edges, were calculated once beforehand, and aren't among this design's timed runs.", "check_against_measurements": {"summary": "The work of adhesion was compared with published wetting, mostly read at second hand (Harding 1970, Ogino 1973, Li 1992, Gladkikh 2015, and others). Nearly all is of liquid drops, whose works were divided by 0.78, the median ratio of the liquids' measured tensions to the calculated surface energies. On 46 pairs, changes were 0.73 J/m² off, against 0.84 for predicting none, but changes of substrate alone were no better than predicting none, and Fe, Co and Ni on silica came out about 1 J/m² too low. So the least change is supported only for a change of metal. A single contact angle, fitted to all pairs, does better, at 0.60. Pairs that reacted in the laboratory were left out, though some are allowed here, such as Ti on MgO. The angle was not scored, and the height and the barrier are unchecked. Three pairs that were found later, on Y₂O₃ and BaTiO₃, were missed by 0.4 to 0.6 J/m², and leave those figures nearly as they are. Only 16 of the listed crystals were compared, so the rest are unchecked, as are films of Sb, Bi and compounds.", "properties": {"work of adhesion": {"bar": "missed, with an error in a change of 0.73 J/m² where at most 0.45 was allowed, and 73% of signs right where 80% were needed", "least_change_taken_as_resolved": "0.8 J/m²"}}, "failed": {"a work of adhesion's change between two substrates": "an error in a change of 0.68 J/m², against a bar of 0.45 and 0.60 for predicting no change"}}, "warnings": ["A barrier below about 1 eV may be no barrier at all, since r²SCAN's Fermi level stops near its own conduction edge, which lies up to 0.8 eV below HSE06's.", "There is no Hubbard U, and no spin unless the metal is a magnet, so electrons that pass to the oxide's cations are poorly described."], "work_of_adhesion_J_per_m2": 0.71, "work_to_part_J_per_m2": 0.71, "work_to_part_before_sides_relax_J_per_m2": 0.9, "work_to_part_by_PET_MAD_J_per_m2": 0.46, "given_back_as_sides_relax_J_per_m2": {"film": 0.02, "ceramic": 0.17}, "contact_angle_degrees": 117, "metal_surface_energy_J_per_m2": 1.29, "ceramic_surface_energy_mean_of_both_faces_J_per_m2": 0.78, "first_layer_above_highest_ceramic_atom_angstrom": 1.73, "first_layer_to_nearest_ceramic_atom": {"Ag–O": {"least_angstrom": 2.27, "mean_angstrom": 2.91, "film_atoms": 13, "film_atoms_near_the_least": 7, "near_means_within_angstrom": 0.35}, "Ag–W": {"least_angstrom": 3.71, "mean_angstrom": 4.03, "film_atoms": 13, "film_atoms_near_the_least": 7, "near_means_within_angstrom": 0.35}}, "in_the_top_angstrom_of_a_cell_of_the_bare_face": "2 O", "area_angstrom2": 110.9, "film_principal_strains": [0.0403, -0.013], "angle_as_laid_between_film_shortest_in_plane_bond_and_face_shortest_repeat_degrees": 11.9, "k_mesh": [3, 3, 1], "electron_barrier_with_HSE06_edges_eV": 0.11, "ceramic_HSE06_gap_on_its_mesh_eV": 3.1, "barrier_range_over_the_middle_atoms_eV": 0.48, "barrier_definition": "The bulk's HSE06 conduction edge, lined up on the electrostatic potential at the slab's middle atoms, less the slab's r²SCAN+rVV10 Fermi level. The range is the span of those atoms' line-ups. That span is between single sites of a thin, relaxed slab, and isn't the mean's error. In 173 test designs the innermost atoms alone moved the mean by at most about 0.25 eV.", "bulk_HSE06_and_r2SCAN_edges_seconds_on_16_CPUs": 1172, "crystals": ["WO₃ is indexed in P21/c, with a = 7.277 Å, b = 7.432 Å, c = 10.402 Å, β = 132.9°, as DFT relaxed it. It started from the Crystallography Open Database's entry 2106382, which PET-MAD relaxed first."], "structure_relaxed_by_PET_MAD": {"cell_angstrom": [[-10.402, 0.0, 0.0], [-0.491, -10.657, 0.0], [0.0, 0.0, 34.755]], "elements": ["O", "O", "O", "O", "O", "O", "O", "O", "O", "O", "W", "W", "O", "O", "W", "W", "W", "W", "O", "O", "W", "W", "O", "O", "O", "O", "O", "O", "O", "O", "O", "O", "O", "O", "O", "O", "O", "O", "O", "O", "O", "O", "W", "W", "O", "O", "W", "W", "W", "W", "O", "O", "W", "W", "O", "O", "O", "O", "O", "O", "O", "O", "O", "O", "O", "O", "O", "O", "O", "O", "O", "O", "O", "O", "W", "W", "O", "O", "W", "W", "W", "W", "O", "O", "W", "W", "O", "O", "O", "O", "O", "O", "O", "O", "O", "O", "O", "O", "O", "O", "O", "O", "O", "O", "O", "O", "W", "W", "O", "O", "W", "W", "W", "W", "O", "O", "W", "W", "O", "O", "O", "O", "O", "O", "O", "O", "O", "O", "Ag", "Ag", "Ag", "Ag", "Ag", "Ag", "Ag", "Ag", "Ag", "Ag", "Ag", "Ag", "Ag", "Ag", "Ag", "Ag", "Ag", "Ag", "Ag", "Ag", "Ag", "Ag", "Ag", "Ag", "Ag", "Ag", "Ag", "Ag", "Ag", "Ag", "Ag", "Ag", "Ag", "Ag", "Ag", "Ag", "Ag", "Ag", "Ag", "Ag", "Ag", "Ag", "Ag", "Ag", "Ag", "Ag", "Ag", "Ag", "Ag", "Ag", "Ag", "Ag"], "positions_angstrom": [[-8.377, -10.39, 5.506], [-2.93, -5.062, 5.506], [-5.122, -7.87, 5.5], [-10.078, -2.541, 5.5], [-6.612, -3.973, 7.449], [-1.656, -9.302, 7.449], [-1.372, -1.205, 7.168], [-6.818, -6.534, 7.168], [-6.393, -1.299, 7.172], [-1.437, -6.628, 7.172], [-2.588, -0.074, 7.977], [-8.034, -5.403, 7.977], [-6.759, -9.204, 7.33], [-1.313, -3.875, 7.33], [-5.461, -2.696, 7.947], [-0.505, -8.024, 7.947], [-5.316, -7.783, 7.171], [-10.271, -2.454, 7.171], [-3.939, -1.248, 7.955], [-9.386, -6.576, 7.955], [-8.098, -10.426, 7.167], [-2.652, -5.098, 7.167], [-4.166, -9.262, 7.634], [-9.122, -3.933, 7.634], [-9.434, -9.123, 7.674], [-3.988, -3.794, 7.674], [-4.087, -6.492, 7.599], [-9.043, -1.163, 7.599], [-5.77, -2.612, 9.642], [-0.814, -7.94, 9.642], [-2.152, -0.018, 9.65], [-7.598, -5.347, 9.65], [-7.841, -10.633, 9.49], [-2.395, -5.304, 9.49], [-5.746, -7.77, 9.48], [-0.299, -2.441, 9.48], [-4.104, -1.154, 11.272], [-9.55, -6.483, 11.272], [-4.126, -9.114, 11.218], [-9.081, -3.785, 11.218], [-9.368, -9.124, 11.185], [-3.922, -3.795, 11.185], [-2.76, -0.066, 11.748], [-8.206, -5.394, 11.748], [-9.214, -1.071, 11.279], [-4.259, -6.399, 11.279], [-5.391, -2.744, 11.793], [-0.436, -8.072, 11.793], [-5.416, -7.758, 11.188], [-10.371, -2.43, 11.188], [-1.587, -9.434, 11.836], [-6.543, -4.106, 11.836], [-8.059, -10.465, 11.204], [-2.613, -5.136, 11.204], [-1.448, -1.425, 11.801], [-6.894, -6.754, 11.801], [-6.691, -1.37, 11.801], [-1.736, -6.699, 11.801], [-6.713, -9.351, 11.624], [-1.267, -4.022, 11.624], [-4.888, -2.607, 13.429], [-10.335, -7.936, 13.429], [-3.487, -10.547, 13.436], [-8.442, -5.219, 13.436], [-8.688, -10.547, 13.567], [-3.242, -5.219, 13.567], [-5.134, -7.936, 13.574], [-10.089, -2.607, 13.574], [-6.486, -4.043, 15.343], [-1.532, -9.372, 15.343], [-1.522, -1.378, 15.184], [-6.967, -6.706, 15.189], [-6.647, -1.458, 15.186], [-1.691, -6.786, 15.183], [-2.892, -10.462, 15.727], [-7.847, -5.131, 15.728], [-6.799, -9.443, 15.179], [-1.354, -4.114, 15.184], [-5.16, -2.463, 15.749], [-10.605, -7.791, 15.745], [-5.66, -8.068, 15.193], [-0.215, -2.738, 15.193], [-4.033, -1.094, 15.716], [-9.478, -6.422, 15.72], [-7.95, -0.095, 15.238], [-2.995, -5.423, 15.238], [-4.195, -9.141, 15.826], [-9.148, -3.812, 15.822], [-9.33, -9.139, 15.788], [-3.885, -3.812, 15.793], [-4.346, -6.503, 15.735], [-9.302, -1.173, 15.734], [-5.516, -2.479, 17.5], [-0.561, -7.815, 17.498], [-2.663, -10.651, 17.483], [-7.619, -5.306, 17.489], [-7.296, -0.056, 17.353], [-2.344, -5.402, 17.351], [-6.088, -7.917, 17.356], [-0.625, -2.581, 17.356], [-3.838, -1.214, 19.266], [-9.288, -6.54, 19.226], [-4.256, -9.175, 19.143], [-9.218, -3.839, 19.189], [-9.384, -9.286, 19.235], [-3.951, -3.963, 19.205], [-2.912, -10.453, 19.597], [-7.868, -5.127, 19.594], [-9.115, -1.283, 19.07], [-4.161, -6.62, 19.084], [-5.089, -2.482, 19.6], [-10.531, -7.807, 19.587], [-5.71, -8.026, 19.024], [-0.268, -2.693, 19.029], [-1.599, -9.207, 19.594], [-6.555, -3.879, 19.608], [-7.768, -0.089, 19.006], [-2.817, -5.418, 19.003], [-1.176, -1.282, 19.81], [-6.631, -6.611, 19.792], [-6.544, -1.203, 19.834], [-1.583, -6.528, 19.824], [-6.865, -9.291, 19.607], [-1.438, -3.954, 19.589], [-4.836, -2.612, 21.342], [-10.288, -7.918, 21.335], [-3.308, -10.444, 21.318], [-8.273, -5.154, 21.316], [-18.275, -1.974, 23.174], [-11.934, -2.885, 23.155], [-9.604, -4.434, 23.119], [-16.02, -3.747, 23.174], [-13.659, -5.327, 23.187], [-11.345, -6.895, 23.158], [-8.984, -8.645, 23.134], [-17.656, -6.189, 23.153], [-15.337, -7.748, 23.19], [-12.984, -9.333, 23.186], [-10.228, -0.44, 23.184], [-17.056, -10.193, 23.152], [-14.244, -1.202, 23.1], [-8.188, 0.033, 25.161], [-12.254, -0.811, 25.146], [-9.912, -2.459, 25.158], [-16.248, -1.613, 25.14], [-13.949, -3.246, 25.151], [-11.599, -4.9, 25.143], [-9.296, -6.537, 25.153], [-17.986, -4.076, 25.157], [-15.68, -5.714, 25.174], [-13.317, -7.361, 25.178], [-11.007, -9.0, 25.163], [-17.394, -8.178, 25.145], [-15.048, -9.833, 25.153], [-18.29, -2.033, 27.218], [-11.926, -2.852, 27.218], [-9.602, -4.492, 27.218], [-15.965, -3.672, 27.218], [-13.64, -5.312, 27.218], [-11.315, -6.951, 27.218], [-8.99, -8.591, 27.218], [-17.678, -6.132, 27.218], [-15.353, -7.771, 27.218], [-13.028, -9.411, 27.218], [-10.213, -0.393, 27.218], [-17.067, -10.23, 27.218], [-14.251, -1.213, 27.218], [-8.194, 0.017, 29.255], [-12.232, -0.803, 29.255], [-9.907, -2.442, 29.255], [-16.27, -1.623, 29.255], [-13.946, -3.262, 29.255], [-11.621, -4.902, 29.255], [-9.296, -6.541, 29.255], [-17.984, -4.082, 29.255], [-15.659, -5.722, 29.255], [-13.334, -7.361, 29.255], [-11.009, -9.001, 29.255], [-17.372, -8.181, 29.255], [-15.048, -9.82, 29.255]]}, "structure_relaxed_by_DFT": {"cell_angstrom": [[-10.402, 0.0, 0.0], [-0.491, -10.657, 0.0], [0.0, 0.0, 34.755]], "elements": ["O", "O", "O", "O", "O", "O", "O", "O", "O", "O", "W", "W", "O", "O", "W", "W", "W", "W", "O", "O", "W", "W", "O", "O", "O", "O", "O", "O", "O", "O", "O", "O", "O", "O", "O", "O", "O", "O", "O", "O", "O", "O", "W", "W", "O", "O", "W", "W", "W", "W", "O", "O", "W", "W", "O", "O", "O", "O", "O", "O", "O", "O", "O", "O", "O", "O", "O", "O", "O", "O", "O", "O", "O", "O", "W", "W", "O", "O", "W", "W", "W", "W", "O", "O", "W", "W", "O", "O", "O", "O", "O", "O", "O", "O", "O", "O", "O", "O", "O", "O", "O", "O", "O", "O", "O", "O", "W", "W", "O", "O", "W", "W", "W", "W", "O", "O", "W", "W", "O", "O", "O", "O", "O", "O", "O", "O", "O", "O", "Ag", "Ag", "Ag", "Ag", "Ag", "Ag", "Ag", "Ag", "Ag", "Ag", "Ag", "Ag", "Ag", "Ag", "Ag", "Ag", "Ag", "Ag", "Ag", "Ag", "Ag", "Ag", "Ag", "Ag", "Ag", "Ag", "Ag", "Ag", "Ag", "Ag", "Ag", "Ag", "Ag", "Ag", "Ag", "Ag", "Ag", "Ag", "Ag", "Ag", "Ag", "Ag", "Ag", "Ag", "Ag", "Ag", "Ag", "Ag", "Ag", "Ag", "Ag", "Ag"], "positions_angstrom": [[-8.377, -10.39, 5.506], [-2.93, -5.062, 5.506], [-5.122, -7.87, 5.5], [-10.078, -2.541, 5.5], [-6.612, -3.973, 7.449], [-1.656, -9.302, 7.449], [-1.372, -1.205, 7.168], [-6.818, -6.534, 7.168], [-6.393, -1.299, 7.172], [-1.437, -6.628, 7.172], [-2.588, -0.074, 7.977], [-8.034, -5.403, 7.977], [-6.759, -9.204, 7.33], [-1.313, -3.875, 7.33], [-5.461, -2.696, 7.947], [-0.505, -8.024, 7.947], [-5.316, -7.783, 7.171], [-10.271, -2.454, 7.171], [-3.939, -1.248, 7.955], [-9.386, -6.576, 7.955], [-8.098, -10.426, 7.167], [-2.652, -5.098, 7.167], [-4.166, -9.262, 7.634], [-9.122, -3.933, 7.634], [-9.434, -9.123, 7.674], [-3.988, -3.794, 7.674], [-4.087, -6.492, 7.599], [-9.043, -1.163, 7.599], [-5.77, -2.612, 9.642], [-0.814, -7.94, 9.642], [-2.152, -0.018, 9.65], [-7.598, -5.347, 9.65], [-7.841, -10.633, 9.49], [-2.395, -5.304, 9.49], [-5.746, -7.77, 9.48], [-0.299, -2.441, 9.48], [-4.104, -1.154, 11.272], [-9.55, -6.483, 11.272], [-4.126, -9.114, 11.218], [-9.081, -3.785, 11.218], [-9.368, -9.124, 11.185], [-3.922, -3.795, 11.185], [-2.76, -0.066, 11.748], [-8.206, -5.394, 11.748], [-9.214, -1.071, 11.279], [-4.259, -6.399, 11.279], [-5.391, -2.744, 11.793], [-0.436, -8.072, 11.793], [-5.416, -7.758, 11.188], [-10.371, -2.43, 11.188], [-1.587, -9.434, 11.836], [-6.543, -4.106, 11.836], [-8.059, -10.465, 11.204], [-2.613, -5.136, 11.204], [-1.448, -1.425, 11.801], [-6.894, -6.754, 11.801], [-6.691, -1.37, 11.801], [-1.736, -6.699, 11.801], [-6.713, -9.351, 11.624], [-1.267, -4.022, 11.624], [-4.888, -2.607, 13.429], [-10.335, -7.936, 13.429], [-3.487, -10.547, 13.436], [-8.442, -5.219, 13.436], [-8.688, -10.547, 13.567], [-3.242, -5.219, 13.567], [-5.134, -7.936, 13.574], [-10.089, -2.607, 13.574], [-6.487, -4.038, 15.358], [-1.532, -9.366, 15.356], [-1.507, -1.371, 15.165], [-6.952, -6.699, 15.168], [-6.651, -1.443, 15.172], [-1.695, -6.771, 15.171], [-2.886, -10.48, 15.753], [-7.841, -5.15, 15.754], [-6.8, -9.432, 15.185], [-1.354, -4.103, 15.186], [-5.188, -2.454, 15.778], [-10.635, -7.784, 15.775], [-5.641, -8.063, 15.205], [-0.196, -2.734, 15.205], [-4.031, -1.093, 15.723], [-9.477, -6.423, 15.724], [-7.952, -0.071, 15.248], [-2.997, -5.399, 15.248], [-4.182, -9.139, 15.817], [-9.137, -3.811, 15.815], [-9.346, -9.132, 15.79], [-3.901, -3.803, 15.789], [-4.347, -6.496, 15.715], [-9.302, -1.167, 15.715], [-5.548, -2.468, 17.507], [-0.595, -7.8, 17.505], [-2.654, -10.668, 17.487], [-7.611, -5.333, 17.492], [-7.338, -0.075, 17.34], [-2.386, -5.4, 17.338], [-6.013, -7.861, 17.337], [-0.558, -2.528, 17.337], [-3.874, -1.206, 19.279], [-9.322, -6.533, 19.275], [-4.253, -9.18, 19.169], [-9.203, -3.845, 19.183], [-9.394, -9.265, 19.242], [-3.946, -3.939, 19.249], [-2.965, -10.498, 19.652], [-7.914, -5.163, 19.648], [-9.127, -1.255, 19.127], [-4.172, -6.588, 19.116], [-5.138, -2.509, 19.66], [-10.586, -7.839, 19.646], [-5.653, -7.967, 19.016], [-0.205, -2.635, 19.017], [-1.61, -9.237, 19.621], [-6.552, -3.901, 19.628], [-7.734, -0.035, 19.018], [-2.783, -5.366, 19.015], [-1.233, -1.315, 19.838], [-6.679, -6.64, 19.826], [-6.561, -1.208, 19.856], [-1.605, -6.539, 19.847], [-6.852, -9.289, 19.516], [-1.401, -3.959, 19.508], [-4.854, -2.585, 21.388], [-10.326, -7.947, 21.377], [-3.34, -10.461, 21.364], [-8.276, -5.119, 21.363], [-18.282, -1.979, 23.101], [-11.931, -2.867, 23.088], [-9.632, -4.422, 23.109], [-16.05, -3.79, 23.145], [-13.669, -5.314, 23.122], [-11.354, -6.839, 23.14], [-8.957, -8.651, 23.108], [-17.642, -6.23, 23.135], [-15.323, -7.753, 23.122], [-12.945, -9.286, 23.152], [-10.216, -0.433, 23.104], [-17.056, -10.2, 23.085], [-14.242, -1.197, 23.074], [-8.189, 0.024, 25.093], [-12.242, -0.8, 25.079], [-9.906, -2.437, 25.094], [-16.255, -1.613, 25.075], [-13.95, -3.239, 25.086], [-11.612, -4.877, 25.097], [-9.294, -6.535, 25.103], [-17.994, -4.075, 25.106], [-15.67, -5.721, 25.121], [-13.321, -7.348, 25.123], [-10.994, -8.995, 25.108], [-17.378, -8.192, 25.096], [-15.042, -9.829, 25.089], [-18.287, -2.026, 27.121], [-11.924, -2.846, 27.121], [-9.599, -4.486, 27.121], [-15.963, -3.666, 27.121], [-13.638, -5.306, 27.121], [-11.313, -6.945, 27.121], [-8.988, -8.585, 27.121], [-17.676, -6.125, 27.121], [-15.351, -7.765, 27.121], [-13.026, -9.404, 27.121], [-10.211, -0.387, 27.121], [-17.065, -10.224, 27.121], [-14.249, -1.207, 27.121], [-8.192, 0.023, 29.159], [-12.23, -0.797, 29.159], [-9.905, -2.436, 29.159], [-16.268, -1.616, 29.159], [-13.943, -3.256, 29.159], [-11.618, -4.896, 29.159], [-9.294, -6.535, 29.159], [-17.982, -4.076, 29.159], [-15.657, -5.715, 29.159], [-13.332, -7.355, 29.159], [-11.007, -8.994, 29.159], [-17.37, -8.175, 29.159], [-15.046, -9.814, 29.159]]}, "run_times": ["search of a film's placings with PET-MAD (180 atoms): 235 s on 16 vCPUs (AMD EPYC).", "r²SCAN+rVV10 relaxation of a slab, 5 runs (52 to 180 atoms): 73 to 1,131 s each on 16 vCPUs (AMD EPYC, Intel Xeon).", "r²SCAN+rVV10 levels of a slab (180 atoms): 263 s on 16 vCPUs (AMD EPYC)."]}